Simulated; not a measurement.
{"formula": "Co2IrBr8", "space_group": "P-1", "property": "band gap", "method": {"name": "HSE06, without phonons or spin–orbit coupling", "program": "dft", "known_error": "In our tests on 44 magnetic insulators of 3d metals, HSE06 missed the measured gap, mostly an edge of absorption, by 0.7 eV on average, and was usually too wide."}, "notes": ["The least direct gap is taken within one spin.", "HSE06 can hold up moments and open a false gap in a compound that is really a metal, as many with one d electron or a mixed valence are.", "HSE06 with spin–orbit coupling isn't set up here for magnets.", "Spin–orbit coupling, which is left out, may change this gap.", "An atomic sphere holds only a third to three quarters of a 4d or 5d ion's spin.", "Coordinates of k are in the reciprocal axes of the conventional cell.", "The remaining notes are on the crystal's structure and ground state.", "The crystal's structure is within 0.1 Å of space group C2/m.", "The ground state's two gaps alone don't show whether spin–orbit coupling has inverted the bands.", "The magnetic orders were compared without spin–orbit coupling, which is strong on Ir, and can change which is lowest.", "r²SCAN+U+rVV10 can choose the wrong magnetic order, or give one to a crystal that really has none.", "With a U, an order of the d orbitals can distort a crystal far more than it really does."], "caution": "The crystal's structure or ground state is in some doubt; see the notes after the results.", "structure": {"cell": {"a": 6.413, "b": 7.04, "c": 7.115, "alpha": 63.37, "beta": 89.04, "gamma": 89.64}, "sites": [["Co", "2i", 0.4957, 0.7286, 0.2661], ["Ir", "1a", 0, 0, 0], ["Br", "2i", 0.1668, 0.6497, 0.1159], ["Br", "2i", 0.168, 0.1213, 0.6516], ["Br", "2i", 0.3157, 0.1193, 0.1191], ["Br", "2i", 0.3508, 0.6321, 0.6268]], "relaxed_in": "r²SCAN+U+rVV10 (U = 2.3 eV on Co)", "starting_structure": "a calculated one from the Alexandria database"}, "values": {"band_gap_eV": 0.63, "gap_type": "indirect", "valence_top_at": "Γ", "conduction_bottom_at": "zone-boundary point k = (0, 0.5, 0.5)", "least_direct_gap_eV": 0.8, "least_direct_gap_at": "zone-boundary point k = (0, 0.5, 0.5)", "band_gap_with_spin_orbit_eV": null, "sizes_of_the_largest_moments_within_atomic_spheres_μB": {"Co": 2.66, "Ir": 0.54}}, "ground_state": {"method": "r²SCAN+U+rVV10", "program": "dft", "energy_above_hull_meV_per_atom": 24, "band_gap_eV": 0.0, "band_gap_with_spin_orbit_eV": 0.08, "magnetic_order": "ferrimagnetic", "kind_of_order_is_decided_in_this_method": false}, "notes_on_the_results": {"notes": ["Both edges belong to the minority spin.", "The structure was relaxed as a metal's, since r²SCAN+U+rVV10 leaves it no gap.", "The remaining notes are on the crystal's structure and ground state.", "The crystal's relaxation began in space group C2/m with 11 atoms in the primitive cell, and didn't keep that symmetry.", "The magnetic order is undecided, since the lowest states are too close to rank with confidence.", "The crystal comes out as a metal with its U, which suits insulators: a U favours moments, and an order of charges or orbitals that would open a gap can be missed."]}, "run_times": {"this_property": ["HSE06 single point with band energies, 3 runs (11 atoms, 64 k-points, spin-polarised): from 52 s (bands at 2 k-points) to 65 s (bands at 7 k-points) on 32 vCPUs (AMD EPYC), summing to 2.9 min.", "PBEsol+U single point, 6 runs (11 atoms, 8 k-points, spin-polarised): 5 to 10 s each on 4 vCPUs (AMD EPYC), summing to 46 s.", "PBEsol+U search for the lowest filling of the orbitals (11 atoms, 8 k-points, spin-polarised, light settings): 1.7 min on 4 vCPUs (AMD EPYC).", "Together these used 1.7 vCPU-hours."]}}